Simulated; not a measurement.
{"film": "amorphous In–Ga oxide (In:Ga = 1:2)", "defect": "one H in an oxygen vacancy", "series": "Single H atoms in oxygen vacancies in amorphous In–Ga oxide (In:Ga = 1:2), from site to site", "method": "Plane-wave PAW DFT in our DFT code, at the one k-point (¼, ¼, ¼) and at the film's own fixed lattice. r²SCAN found the structures, with the middle of a smooth cutoff at 330 eV in the searches and then at 540 eV. HSE06, DD-PBE0 and HISS are single points at those structures, at 510 eV. DD-PBE0 has 1/ε∞ = 0.284 of exact exchange, by the film's calculated ε∞, and HISS is a double range-separated hybrid. An even number of electrons was relaxed without spin, and then tested for a lower magnetic state in r²SCAN, but in the hybrids only at saddles with a narrow gap. \"HSE06, relaxed\" is no single point, but has each structure converged again in HSE06. At each charge DFT relaxed starting structures about the site, and for a full shell that stayed there a learned potential proposed more. The lowest form at the site was taken, which needn't be the lowest in the cell. Where hops were searched, it then settled, step by step, into any lower minimum that it reaches with its electrons kept, either over less than 0.2 eV or, if that minimum is no hop away, by a way no higher than its lowest hop. Values are for the settled form unless they say otherwise. Only forms with the H on metal were searched, and a hydroxyl beside trapped electrons may lie lower. Further electrons count as the defect's if a metal within 4.2 Å of the H has a good share of them, so their trap may be a new bond beside it. Some starts at −1 moved metals or an O by 1 to 3 Å to make room for one, and how fast such a form arises is unknown. The learned potential followed up only the first round of those starts, and only where that gave a new or lower form. A formation energy has the Fermi level at the conduction edge, counts O from ½O₂ and H from ½H₂ at rest, and has Kumagai and Oba's correction for a charge's images. A level (q/q′) is the Fermi level at which those charges tie. Levels are counted from the same method's conduction edge in the perfect cell, with its atoms at rest, so a negative one is in the gap and a positive one in the band. That edge is at Γ, from a 2×2×2 mesh. Electrons that spread over more than a quarter of the atoms are the band's, and give no value. Atoms' shares and charges, lengths and harmonic wavenumbers are r²SCAN's. A free energy adds the ideal gas and three modes for each atom that comes or goes, and no other change in the film's vibrations or edges. To see whether the glass itself had relaxed, each full shell's form was undone, with any missing O put back in the best of up to 25 holes. A form one hop away wasn't, and may include such a gain. It's the end of one of the lowest few hops, and others may end lower. In, Ga and Zn count as bonded to O within 2.65, 2.35 and 2.5 Å, and to H within 2.45, 2.2 and 2.25. A bond to O is broken or made if it passes that by 0.15 Å on both sides. Coordinates are in Å from the O, the vacant site, the H or the middle of two H.", "film's_making": "The film is modelled by 8 cubic, periodic and stoichiometric cells of 180 atoms, with no surface and no hydrogen of their own. A learned potential cooled each from a melt, at 10 K/ps from 1,900 to 700 K, at no pressure. r²SCAN relaxed the cells to zero pressure, though a cube keeps a shear stress of about 1 GPa, and aged them: it put a vacancy (neutral, and +2) or a proton at each O, or a hydride beside each metal atom, relaxed, undid that and relaxed again, and kept any form that was over 0.04 eV lower with no O–O or metal–metal bond. A wider search can still find lower ones. A sputtered or ALD film isn't made so, and its structure may differ.", "known_errors": "At 34 sites r²SCAN's search was repeated with twice the effort and another seed. Of their 60 forms, 49 kept their energy within 0.05 eV. Seven came out lower, by up to 0.4 eV (about 30% of r²SCAN's gap), and four higher, by up to 0.75. Forms in five compositions were relaxed again in cells eight times as large, in r²SCAN at the lower cutoff and with no new search. Some bare vacancies then gave their electrons to the band, and fell by 0.4 to 1.5 eV (30% of r²SCAN's gap or more), so the small cell can hold forms that a film wouldn't. They were all three neutral ones whose filled level lay within 0.3 eV of the conduction edge, three of 13 from there to 0.7, and seven of nine at +1 within 0.6, but none of 13 deeper forms. With electrons kept at the defect, 39 levels moved by 0.05 eV (root mean square; 4% of that gap), and 81 formation energies by 0.06, but 20 others, in which more than five atoms move over 0.5 Å, by 0.18 (15%). At the same structures, 16 r²SCAN levels differed in VASP by 0.04 eV, and 40 formation energies by 0.07 (root mean squares; 3 and 5% of the gap). From each method's conduction edge, 29 levels lay on average 0.57 eV higher in r²SCAN than in the RPA with G₀W₀'s edge, and 0.40 higher in HSE06 (19 and 14% of G₀W₀'s gap). DD-PBE0's and HISS's differed from the RPA's by 2 and 5% of it (root mean squares), though their gaps are 17% wider. Those tests were made before starts that rearrange the film were added at −1. With about twice the starts, that form's energy then stayed within 0.05 eV at 11 of 16 sites, fell at two, by up to 0.7 eV (about half of r²SCAN's gap), and rose at three, by up to 0.5. In cells eight times as large, 20 forms with two electrons trapped beside one H were relaxed again too. Five of the nine whose filled level lay over r²SCAN's conduction edge or within 0.3 eV of it gave them to the band, but none of 11 deeper ones. With their electrons kept, their levels moved by 0.05 eV (root mean square; 3% of r²SCAN's gap). ", "lab_check": "We found no measured thermodynamic level or formation energy of this defect in an amorphous film, so those and their trends with composition are unchecked. In crystalline ZnO, r²SCAN makes H on an O site a shallow donor, as is observed. Five of hydrogen's harmonic wavenumbers in crystalline ZnO and In₂O₃ were 5.3% from measured ones in r²SCAN (root mean square, with the stretches' anharmonicity taken out), which just misses our bar of 5%. This defect's two were 8% low and 5% high. HSE06's gap of amorphous InGaZnO₄ is 21% under measured ones, and DD-PBE0's and HISS's are 8 to 9% over.", "cell": {"atoms": "In24 Ga48 O108", "side_Å": 13.1, "film's_density_g/cm³": 5.82}, "site": "cell 2, site 159 (In4), an O that was chosen at random, apart from its cell's others", "that_O_in_the_perfect_film": {"its_metals_(and_how_many_O_each_has)": "In at 2.11 Å (6 O), In at 2.20 Å (5 O), In at 2.24 Å (5 O), In at 2.29 Å (6 O)", "Bader_charge_e": -1.29, "electron's_potential_energy_over_the_mean_at_O_eV": 0.09, "atoms_within_3.5_Å_xyz": "O 0.00 0.00 0.00; In 1.30 -0.23 -1.64; In -0.01 2.04 0.81; In -1.72 0.39 -1.37; In -0.91 -1.99 0.69; O -1.97 1.76 0.13; O -0.15 -2.01 -2.03; O -0.23 0.77 -2.78; O -2.44 -1.49 -0.73; O 2.31 -0.56 1.77; O 2.63 1.25 -0.69; O -0.91 -1.24 2.65; O 0.96 -2.94 0.78; Ga 2.61 -2.07 0.75; O 2.78 -1.66 -1.07"}, "cell's_gap_eV": {"r²SCAN": 1.99, "HSE06": 3.05, "DD-PBE0": 4.08, "HISS": 4.0, "HSE06, relaxed": 3.09}, "calculated_static_permittivity_in_the_correction": 12.8, "charges": [{"charge": "+1", "starting_structures": "25", "hydrogen_is": "H on metal", "hydrogen": [{"nearest_O_Å": 2.391, "its_metals": "In at 1.90 Å (6 O), In at 1.98 Å (4 O), In at 2.45 Å (5 O)", "Bader_charge_e": -0.46}], "from_the_chosen_site_Å": 0.7, "film's_change": {"furthest_move": "In by 1.43 Å", "move_over_0.5_Å": "1 In and 3 O", "bonds_broken": "2 In–O and 1 Ga–O", "bonds_made": "2 In–O"}, "atoms_within_3.5_Å_xyz": "H 0.00 0.00 0.00; In 1.01 -0.38 -1.56; In -0.48 1.64 1.00; O -2.24 0.66 0.49; In -2.06 -0.51 -1.21; O 2.36 0.89 -0.49; O -0.71 0.40 -2.56; O 1.69 -0.98 1.89; O -0.72 -2.28 -1.91; O 1.19 2.03 2.03; O 2.24 -2.07 -0.91; Ga 1.95 -2.53 0.90; In 2.90 0.72 1.51", "H's_wavenumbers_cm⁻¹": [1449, 809, 714], "formation_energy_eV": {"r²SCAN": 2.93, "HSE06": 2.94, "DD-PBE0": 3.41, "HISS": 3.57, "HSE06, relaxed": 2.96}, "of_which_the_images'_correction_in_r²SCAN_eV": 0.09, "a_lower_form_one_hop_away": {"hop": "from H on metal to a hydroxyl", "barrier_in_r²SCAN_eV": 1.23, "formation_energy_eV": {"r²SCAN": 2.85, "HSE06": 2.66, "DD-PBE0": 3.15, "HISS": 3.36, "HSE06, relaxed": 2.69}}, "to_add_for_a_free_energy_eV": {"for its H, against 0.05 bar of H₂": {"100 °C": 0.3}, "note": "Those two gases can't be in equilibrium together. In H₂, water sets a far lower potential for O, which wasn't calculated."}}, {"charge": "0", "starting_structures": "11, of which 7 gave electrons to the conduction band", "hydrogen_is": "H on metal", "hydrogen": [{"nearest_O_Å": 2.438, "its_metals": "In at 1.81 Å (5 O), In at 2.13 Å (5 O)", "Bader_charge_e": -0.44}], "trapped_electrons": {"of_the_highest_filled_level": "In with 4 O has 32% (and gains 0.46 e)"}, "from_the_chosen_site_Å": 0.45, "film's_change": {"furthest_move": "O by 1.47 Å", "move_over_0.5_Å": "4 O and 1 In", "bonds_broken": "3 In–O and 1 Ga–O", "bonds_made": "3 In–O"}, "trapped_electrons'_Kohn–Sham_level_eV": {"r²SCAN": 0.05, "HSE06": -0.37, "DD-PBE0": -1.25, "HISS": -0.84, "HSE06, relaxed": -0.59}, "formation_energy_eV": {"r²SCAN": 3.68, "HSE06": 3.5, "DD-PBE0": 3.56, "HISS": 3.84, "HSE06, relaxed": 3.47}}, {"charge": "−1", "starting_structures": "109, of which 45 gave electrons to the conduction band, 13 were passed over, as undoing such a form left the glass itself lower, 3 trapped their charge elsewhere in the film and 5 went to another place or bonding", "hydrogen_is": "H on metal", "hydrogen": [{"nearest_O_Å": 2.463, "its_metals": "In at 1.80 Å (5 O), In at 2.08 Å (4 O)", "Bader_charge_e": -0.44}], "trapped_electrons": {"of_the_highest_filled_level": "In with 4 O has 29% (and gains 0.79 e), In with 4 O has 11% (and gains 0.29 e)", "closest_of_those_metals": "In–In at 3.04 Å, against 3.51 in the perfect film"}, "from_the_chosen_site_Å": 0.38, "film's_change": {"furthest_move": "O by 1.66 Å", "move_over_0.5_Å": "4 O and 3 In", "bonds_broken": "4 In–O and 1 Ga–O", "bonds_made": "2 In–O"}, "atoms_within_3.5_Å_xyz": "H 0.00 0.00 0.00; In 1.14 -0.02 -1.40; In -1.77 0.53 -0.97; O -1.68 1.65 0.72; O -0.30 -1.78 -1.91; O -0.42 1.03 -2.49; In 0.27 2.58 1.21; O 2.07 -0.42 2.00; O -2.55 -1.39 -0.53; O 2.61 1.35 -0.58; O 2.61 -1.53 -0.83; O 0.72 -2.85 1.12; Ga 2.33 -1.93 0.98; O -1.10 -1.06 3.03", "H's_wavenumbers_cm⁻¹": [1566, 902, 669], "trapped_electrons'_Kohn–Sham_level_eV": {"r²SCAN": -0.03, "HSE06": -0.51, "DD-PBE0": -1.38, "HISS": -0.91, "HSE06, relaxed": -0.66}, "formation_energy_eV": {"r²SCAN": 4.08, "HSE06": 3.62, "DD-PBE0": 3.24, "HISS": 3.58, "HSE06, relaxed": 3.58}, "of_which_the_images'_correction_in_r²SCAN_eV": 0.11, "to_add_for_a_free_energy_eV": {"note": "Those two gases can't be in equilibrium together. In H₂, water sets a far lower potential for O, which wasn't calculated."}}], "level_(+1/−1)_from_the_conduction_edge_eV": {"r²SCAN": 0.58, "HSE06": 0.34, "DD-PBE0": -0.08, "HISS": 0.01, "HSE06, relaxed": 0.31}, "that_level_with_the_lower_forms_one_hop_away_eV": {"r²SCAN": 0.61, "HSE06": 0.48, "DD-PBE0": 0.05, "HISS": 0.11, "HSE06, relaxed": 0.45}, "stable_charge_at_the_conduction_edge,_before_any_hop": {"r²SCAN": "+1", "HSE06": "+1", "DD-PBE0": "−1", "HISS": "+1", "HSE06, relaxed": "+1"}, "those_methods_agree_on_it": false, "formation_energy_of_this_site's_vacancy_with_no_H,_before_any_settling_elsewhere,_by_charge_eV": {"+2": {"r²SCAN": 3.05, "HSE06": 3.29, "DD-PBE0": 4.24, "HISS": 4.42, "HSE06, relaxed": 3.33}, "0": {"r²SCAN": 3.12, "HSE06": 2.82, "DD-PBE0": 2.89, "HISS": 3.2, "HSE06, relaxed": 2.82}}, "energy_of_filling_it_from_H₂,_for_each_H,_with_electrons_at_the_conduction_edge_eV": {"from charge 0 to +1": {"r²SCAN": -0.19, "HSE06": 0.12, "DD-PBE0": 0.52, "HISS": 0.37, "HSE06, relaxed": 0.14}, "from charge +2 to +1": {"r²SCAN": -0.13, "HSE06": -0.35, "DD-PBE0": -0.83, "HISS": -0.85, "HSE06, relaxed": -0.37}}, "notes": ["At charge 0, in r²SCAN, HSE06 and relaxed HSE06, the highest filled level lies over the conduction edge or within 0.6 eV of it, so in a larger cell the band may take its electrons.", "At charge −1, in r²SCAN, the highest filled level lies over the conduction edge or within 0.3 eV of it, so in a larger cell the band may take its electrons.", "In DD-PBE0, the other charge is the stable one after that hop."], "note_on_the_runs": "A run of rough relaxations has up to four, with the time of all and the steps of the longest.", "run_times": ["rough r²SCAN relaxations of a search, in our DFT code, 90 runs (180 atoms): 76 to 2,899 s each on 4 vCPUs (AMD EPYC, AMD EPYC 9755, Intel Xeon).", "relaxations with a learned potential, and not DFT, 2 runs (180 atoms): 8 s each on one shared H100.", "r²SCAN relaxation and single point, in our DFT code, 6 runs (180 atoms): 210 to 791 s each on 8 vCPUs (AMD EPYC, AMD EPYC 9755, Intel Xeon).", "single points in HSE06, DD-PBE0, HISS, with the search for lower states, in our DFT code, 5 runs (180 atoms): 41 to 112 s each on one H100.", "HSE06 relaxation and single point, in our DFT code, 5 runs (180 atoms): 24 to 53 s each on one H100.", "r²SCAN force constants by finite differences, in our DFT code, 3 runs (180 atoms): 173 to 369 s each on 8 vCPUs (AMD EPYC, AMD EPYC 9755, Intel Xeon).", "the molecule O₂ in each method, in our DFT code (2 atoms): 44 s on one H200.", "the molecule H₂ in each method, in our DFT code (2 atoms): 43 s on one H200.", "rough r²SCAN relaxations of a search, in our DFT code (180 atoms): 43 s on 8 vCPUs (AMD EPYC).", "single points in r²SCAN, HSE06, DD-PBE0, HISS, with the search for lower states, in our DFT code (180 atoms): 136 s on one H100.", "single points in HSE06, with the search for lower states, in our DFT code (180 atoms): 40 s on one H100."]}